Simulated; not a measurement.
{"formula": "Gd3Ga5O12", "space_group": "Ia-3d", "property": "orbital make-up of the electronic states", "method": {"name": "r²SCAN, with Löwdin's projections of the states", "program": "our DFT code", "known_error": "In our tests on 61 crystals, our DFT code and VASP agreed within 0.05 eV on a centre and 1 point on a share nine times in ten, but another choice of orbitals often changes a share by 10 to 60% of itself, and typically moves a centre by 0.1 eV, or by 0.3 for an early metal's d and 0.7 for a metal's p."}, "notes": ["Our DFT code projects the states on free atoms' orbitals, made orthogonal by Löwdin's method, and our own script averages over energy, so counts and shares are approximate.", "A shell's centre is the mean energy of the middle 80% of its filled states, over all its element's atoms, and its marks are the means around their 10% and 90% points. Its count includes its share of the bonds, so a formally empty shell has one too.", "What a shell has below the lowest energy that is counted, as in the 2s bands of N, O and F, is left out, so its count can be short.", "r²SCAN puts Gd's filled 4f states about 3 eV too high, and its empty ones too low.", "Energies are from the valence-band top, and states are counted down to −12 eV, or −17 for Ga 4s. A shell may have gaps between its marks, so its centre is a mean and needn't be a level. Weight in a distant band can pull a mark far out, and the centre too.", "The shares of the highest filled and the lowest empty state are means over any states that are degenerate with them. Those within 0.3 eV can differ, since a flatter band nearby can outweigh that state.", "The d shell of Gd is wide enough to take in part of the neighbours' states, so its weight in the filled states can be too high.", "These states are calculated without spin–orbit coupling, which would split Gd 4f.", "The remaining notes are on the crystal's structure and ground state.", "The gap in r²SCAN is typically 20 to 30% too narrow, by our tests.", "r²SCAN can choose the wrong magnetic order, or give one to a crystal that really has none."], "caution": "Some of these results are doubtful; see the notes after them.", "structure": {"cell": {"a": 12.376}, "sites": [["Gd", "24c", 0.125, 0, 0.25], ["Ga", "16a", 0, 0, 0], ["Ga", "24d", 0.375, 0, 0.25], ["O", "96h", 0.0286, 0.0539, 0.6493]], "relaxed_in": "r²SCAN", "starting_structure": "a measured one from the Crystallography Open Database"}, "values": {"filled_shells": {"Gd 5d": {"electrons_per_atom": 1.1, "centre_eV": -2.33, "lower_mark_eV": -4.8, "upper_mark_eV": -0.7}, "Gd 4f": {"electrons_per_atom": 7.1, "centre_eV": -1.92, "lower_mark_eV": -2.3, "upper_mark_eV": -1.3}, "Ga 4s": {"electrons_per_atom": 0.5, "centre_eV": -5.23, "lower_mark_eV": -9.2, "upper_mark_eV": -3.0}, "Ga 4p": {"electrons_per_atom": 0.8, "centre_eV": -3.0, "lower_mark_eV": -4.7, "upper_mark_eV": -1.3}, "O 2p": {"electrons_per_atom": 4.9, "centre_eV": -1.79, "lower_mark_eV": -4.4, "upper_mark_eV": -0.3}}, "shares_within_0.3_eV_of_the_valence_band_top_percent": {"O 2p": 89, "Gd 4f": 6, "Gd 5d": 1, "the rest": 3}, "shares_within_0.3_eV_of_the_conduction_band_bottom_percent": {"Ga 4s": 35, "Gd 5d": 8, "O 2p": 6, "Gd 4f": 2, "Ga 4p": 1, "the rest": 49}, "shares_of_the_highest_filled_state_percent": {"O 2p": 91, "Gd 4f": 5, "Gd 5d": 1, "the rest": 3}, "shares_of_the_lowest_empty_state_percent": {"Ga 4s": 36, "Gd 5d": 7, "O 2p": 3, "Gd 4f": 1, "the rest": 54}}, "ground_state": {"method": "r²SCAN", "program": "our DFT code", "energy_above_hull_meV_per_atom": 0, "magnetic_order": "antiferromagnetic", "kind_of_order_is_decided_in_this_method": false}, "notes_on_the_results": {"notes": ["The rest of the states lies in shells that aren't named, such as most elements' outer s, or in no orbital, as between the atoms. At the conduction-band bottom it is so large that the named shells are a poor description. Most metals' empty p shells aren't projected on, so their neighbours' counts and shares take in part of that weight.", "The remaining notes are on the crystal's structure and ground state.", "The magnetic order is undecided, since the lowest states are too close to rank with confidence.", "The gap depends on the order: in r²SCAN and on the same k-points, another state, with a net moment of 7.0 μB per formula unit, has a gap that is 0.07 eV narrower."]}, "run_times": {"this_property": ["Our DFT code, r²SCAN single point with density of states (80 atoms, 3×3×3 k-mesh, 7×7×7 k-mesh for the density of states, spin-polarised): 27 min on 16 vCPUs (AMD EPYC)."]}}